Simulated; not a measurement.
{"formula": "V6AuSb", "space_group": "Pm-3", "property": "magnetic ground state among collinear orders", "method": {"name": "r²SCAN", "program": "dft", "known_error": "On metals of V to Ni other than oxides and halides in our tests, it told rightly whether a magnet has a net moment or is an antiferromagnet in 82 of 96, made strong magnets' net moments 14% too large on average, and gave moments to 13 of 22 that have no magnetic order. Its competing phases and elements may have used any of our builds. Put on one zero, their energies agreed within 0.13 meV per atom in nine of ten, but about one magnetic run in fifty ended in another state."}, "notes": ["The moments are spins alone, and a site's is that within a sphere whose radius is about 0.4 of its atom's shortest bond.", "The values with spin–orbit coupling rest on a further run, with no atom moved and the spins started along c. All the others leave it out.", "Plain r²SCAN's moments in the antiferromagnetic metals that we tested were about right where the measured ones are large, but 1 to 2 μB too high where those are about 2 μB or less. Plain r²SCAN also gives moments, small or large, to many metals that have no magnetic order."], "caution": "Some of these results are doubtful; see the notes after them.", "values": {"magnetic_order": "antiferromagnetic", "kind_of_order_is_decided_in_this_method": true, "net_moment_μB_per_formula_unit": 0.0, "site_moments_μB": {"V": [1.34, -1.34]}, "with_spin_orbit": {"sizes_of_spin_moments_μB": {"V": 1.34}}, "without_it_on_the_same_k_points": {"sizes_of_spin_moments_μB": {"V": 1.34}}, "list_of_orders": [{"order": "the ground state's order (spins opposed in all of the V–V pairs at 2.42 Å, all at 2.47 Å and half at 2.99 Å)", "energy_meV_per_magnetic_atom": -19.9}, {"order": "spins opposed in 1/3 of the V–V pairs at 2.42 Å, 2/3 at 2.47 Å and 2/3 at 2.99 Å (0.6 to 1.1 μB on V)", "energy_meV_per_magnetic_atom": -19.3}, {"order": "spins opposed in 2/3 of the V–V pairs at 2.42 Å, 2/3 at 2.47 Å and 2/3 at 2.99 Å (0.6 to 1.1 μB on V)", "energy_meV_per_magnetic_atom": -17.1}, {"order": "spins opposed in 2/3 of the V–V pairs at 2.42 Å, all at 2.47 Å and half at 2.99 Å (0.8 to 1.1 μB on V)", "energy_meV_per_magnetic_atom": -14.3}, {"order": "parallel spins (0.4 μB on V)", "energy_meV_per_magnetic_atom": 0}]}, "structure": {"cell": {"a": 4.949}, "sites": [["V", "6f", 0.247, 0, 0.5], ["Au", "1a", 0, 0, 0], ["Sb", "1b", 0.5, 0.5, 0.5]], "relaxed_in": "r²SCAN", "starting_structure": "a calculated one from the Open Quantum Materials Database"}, "ground_state": {"method": "r²SCAN", "program": "dft", "energy_above_hull_meV_per_atom": 22}, "notes_on_the_results": {"notes": ["By their coarse meshes of k-points, the list's energies can be several meV off.", "Spins are opposed in all of the V–V pairs at 2.45 Å and in all at 2.50 Å. The spins form alternating (111) layers, 1.4 Å apart.", "This is the lowest state found from 14 collinear starts. The list's distances and energies, per V, are from rougher runs with fewer k-points, on the structure relaxed from parallel spins. With the two compared states relaxed and with the full k-points, this state lies 45 meV per V below parallel spins. The list leaves out further states, from −6.4 up.", "In its magnetic order, a distortion strains the crystal by up to 1.0% and shifts atoms by up to 0.04 Å, which is averaged out in the structure that is given."]}}